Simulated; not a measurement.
{"formula": "ZnWO4", "space_group": "C2/c", "property": "pair of antisites", "of": {"defect": "W and Zn on each other's sites", "charge": 0}, "method": {"name": "r²SCAN+rVV10 supercell, relaxed in a fixed cell", "program": "dft", "known_error": "It wasn't checked against measurement; in our tests larger cells changed it by up to 0.52 eV, and may change it by more where the two atoms aren't neighbours or leave their sites."}, "notes": ["Two nearby atoms of unlike elements, from among W and Zn, were exchanged in a supercell of 84 atoms that repeats every 10.0 Å, and all atoms were relaxed in the fixed cell.", "Only the neutral defect was calculated, though in a crystal with a gap a charged one may cost less.", "The values leave out spin–orbit coupling.", "The remaining notes are on the crystal's structure and ground state.", "In a wide-gap oxide of Ti, V, Nb, Ta, Mo or W, the gap in r²SCAN+rVV10 is typically 0 to 15% below the measured edge of absorption, by our tests."], "caution": "The crystal's structure or ground state is in some doubt; see the notes after the results.", "structure": {"cell": {"a": 6.424, "b": 12.383, "c": 4.757, "beta": 131.7}, "sites": [["Zn", "4e", 0, 0.119, 0.25], ["W", "4e", 0, 0.5914, 0.25], ["O", "8f", 0.2251, 0.4551, 0.2557], ["O", "8f", 0.2282, 0.3222, 0.7672]], "relaxed_in": "r²SCAN+rVV10", "starting_structure": "a calculated one from the Alexandria database"}, "values": {"energy_to_exchange_two_nearby_atoms_eV": 2.56}, "ground_state": {"method": "r²SCAN+rVV10", "program": "dft", "energy_above_hull_meV_per_atom": 67, "magnetic_order": "none"}, "notes_on_the_results": {"notes": ["The cheapest pair is W–Zn (3.23 Å), whose exchange takes 2.56 eV.", "The mean distance to the atoms that were nearest to each site goes from 1.83 to 2.02 Å with Zn on W's site (4 O, which end at 1.88 to 2.16 Å) and from 1.97 to 1.85 Å with W on Zn's site (4 O, which end at 1.73 to 1.91 Å). The distances that shorten by 0.4 Å or more, to under 3.6 Å, are 1 O–W from 2.70 to 1.94 Å, 1 O–Zn from 3.12 to 1.93 Å, 1 O–Zn from 3.12 to 2.10 Å, 1 W–Zn from 4.30 to 3.49 Å, 1 Zn–Zn from 4.04 to 3.29 Å, 1 Zn–Zn from 4.30 to 3.29 Å and 8 more, which may include new bonds. In all, 2 Zn move by 0.8 to 0.9 Å.", "The crystal's gap in r²SCAN+rVV10 is 3.52 eV, and the swap leaves 2.0 electrons in it, about 0.7 eV above the valence band, and 2.0 empty states in it, about 2.9 eV above the valence band. Further filled levels lie up to about 0.3 eV above the valence band.", "A learned potential (PET-OMat) gave DFT its first guesses, and found no other low minimum by pushing the atoms around this pair, leaving aside any in which it goes back. Also relaxed: W–Zn (3.55 Å), 1.31 eV higher; W–Zn (3.57 Å) from a pushed guess, 1.45 eV higher; W–Zn (3.57 Å) from its first guess, 1.61 eV higher.", "The remaining notes are on the crystal's structure and ground state.", "The crystal lies 67 meV per atom above another structure of this formula, a measured one (COD 1520641) in space group P2/c."]}, "run_times": {"this_property": ["The learned potential PET-OMat, relaxations of a supercell with an antisite pair (84 atoms, 3 defect positions): 3.5 min on 16 vCPUs (AMD EPYC).", "r²SCAN+rVV10 relaxation in a fixed cell, 5 runs (84 atoms, 9 k-points): from 53 s (8 steps) to 2.1 min (11 steps) on 16 vCPUs (Intel Xeon), summing to 6.7 min.", "r²SCAN+rVV10 single point, 9 runs (84 atoms): from 38 s (9 k-points, spin-polarised) to 77 s (18 k-points) on 16 vCPUs (Intel Xeon), summing to 7.2 min.", "r²SCAN+rVV10 single point, 2 runs (12 atoms): 13 s (63 k-points) and 23 s (126 k-points) on 4 vCPUs (Intel Xeon).", "Together these used 4.7 vCPU-hours.", "Its runs, timed or not, include those on the perfect crystal."]}}